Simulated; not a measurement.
{"formula": "KAuPSe2S", "space_group": "C2/m", "property": "spin–orbit splittings at the band edges", "method": {"name": "r²SCAN with spin–orbit coupling", "program": "dft", "known_error": "In our tests on 11 semiconductors with no atom heavier than tellurium, r²SCAN's split-off energies were typically 5% under the measured ones (in Carrier and Wei, arXiv:cond-mat/0403409), while its gaps are usually too narrow, and its spin splittings have had only one test against measurement (Sakano et al., arXiv:1205.3005)."}, "notes": ["The bands, and so the gap, were made self-consistent with spin–orbit coupling, with no atom moved.", "The crystal has an inversion, which with time reversal keeps every level twofold, so no band's spins are split.", "Coordinates of k are in the reciprocal axes of the conventional cell.", "The remaining notes are on the crystal's structure and ground state.", "The gap in r²SCAN+rVV10 is typically 20 to 30% too narrow, by our tests."], "values": {"r²SCAN_gap_without_the_coupling_eV": 1.35, "r²SCAN_gap_with_the_coupling_eV": 1.31, "valence_top_at": "near k = (0.43, 0, −0.24)", "conduction_bottom_at": "near k = (0.4, 0, −0.51)", "valence_spin_splitting_meV": 0, "valence_spin_splitting_coefficient_α_eV_Å": 0, "conduction_spin_splitting_meV": 0, "conduction_spin_splitting_coefficient_α_eV_Å": 0}, "structure": {"cell": {"a": 11.931, "b": 7.139, "c": 8.058, "beta": 115.17}, "sites": [["K", "4i", 0.2005, 0, 0.7569], ["Au", "4g", 0, 0.2327, 0], ["P", "4i", 0.4768, 0, 0.3489], ["Se", "8j", 0.0779, 0.244, 0.3297], ["S", "4i", 0.2949, 0, 0.2021]], "relaxed_in": "r²SCAN+rVV10", "starting_structure": "a calculated one from the Open Quantum Materials Database"}, "ground_state": {"method": "r²SCAN+rVV10", "program": "dft", "energy_above_hull_meV_per_atom": 3, "magnetic_order": "none"}, "notes_on_the_results": {"notes": ["Without the coupling, neither edge is a threefold level that lies clear of the other bands, so no split-off energy is given."]}, "run_times": {"this_property": ["r²SCAN single point, 2 runs (12 atoms): 11 s (30 k-points) and 28 s (144 k-points) on 4 vCPUs (Intel Xeon).", "r²SCAN single point with band energies, 2 runs (12 atoms, 30 k-points): 9 s (bands at 70 k-points) and 10 s (bands at 58 k-points) on 16 vCPUs.", "r²SCAN single point with band energies (12 atoms, 30 k-points, bands at 15 k-points): 19 s on 4 vCPUs (Intel Xeon).", "r²SCAN+SOC single point with band energies (12 atoms, 30 k-points, with a search for the band edges over many further k-points): 18 s on 16 vCPUs (Intel Xeon).", "Together these used 14 vCPU-minutes."]}}